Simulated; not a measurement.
{"formula": "PbOsF6", "space_group": "P-1", "property": "magnetic ground state among collinear orders", "method": {"name": "r²SCAN", "program": "dft", "known_error": "On insulators without a U in our tests, it told rightly whether a magnet has a net moment or is an antiferromagnet in 124 of 135, missed measured ordered moments by 0.4 μB on average, and gave an order to 9 of 22 that really have none. Its competing phases and elements may have used any of our builds. Put on one zero, their energies agreed within 0.13 meV per atom in nine of ten, but about one magnetic run in fifty ended in another state."}, "notes": ["The moments are spins alone, and a site's is that within a sphere whose radius is about 0.4 of its atom's shortest bond. That holds only a third to three quarters of a 4d or 5d ion's spin.", "A label such as F3 counts that element's sites, in the structure's order.", "The values with spin–orbit coupling rest on a further run, with no atom moved and the spins started along c. All the others leave it out.", "The magnetic orders were compared without spin–orbit coupling, which is strong on Os, and can change which is lowest."], "caution": "Some of these results are doubtful; see the notes after them.", "values": {"magnetic_order": "antiferromagnetic", "kind_of_order_is_decided_in_this_method": false, "net_moment_μB_per_formula_unit": 0.0, "site_moments_μB": {"Os": [1.0, -1.0], "F3": [0.03, -0.03], "F2": [0.04, -0.04], "F1": [0.09, -0.09]}, "with_spin_orbit": {"sizes_of_spin_moments_μB": {"Os": 0.94}}, "without_it_on_the_same_k_points": {"sizes_of_spin_moments_μB": {"Os": 1.0}}, "list_of_orders_from_another_structure_or_filling": [{"order": "the ground state's order (spins opposed in 2/3 of the Os–Os pairs at 5.35 Å and 1/3 at 6.03 Å)", "energy_meV_per_magnetic_atom": -131}, {"order": "spins opposed in 2/3 of the Os–Os pairs at 5.35 Å and 2/3 at 6.03 Å", "energy_meV_per_magnetic_atom": -130}, {"order": "spins opposed in 2/3 of the Os–Os pairs at 5.35 Å and half at 6.03 Å", "energy_meV_per_magnetic_atom": -130}, {"order": "parallel spins", "energy_meV_per_magnetic_atom": 0}]}, "structure": {"cell": {"a": 4.661, "b": 5.591, "c": 5.705, "alpha": 96.56, "beta": 106.9, "gamma": 113.24}, "sites": [["Pb", "1a", 0, 0, 0], ["Os", "1g", 0, 0.5, 0.5], ["F", "2i", 0.1011, 0.2573, 0.6796], ["F", "2i", 0.2348, 0.4641, 0.2739], ["F", "2i", 0.3664, 0.8243, 0.7654]], "relaxed_in": "r²SCAN", "starting_structure": "a calculated one, made by putting other elements into a structure from the Materials Project or the Crystallography Open Database and relaxing it with the learned potential PET-OMat"}, "ground_state": {"method": "r²SCAN", "program": "dft", "energy_above_hull_meV_per_atom": 76}, "notes_on_the_results": {"notes": ["By their coarse meshes of k-points, the list's energies can be several meV off.", "The crystal's relaxation began in space group R-3 with 8 atoms in the primitive cell, and didn't keep that symmetry.", "The magnetic order is undecided, since the lowest states are too close to rank with confidence. One of them has a net moment of 2.0 μB per formula unit, and the values are for another. Spins are opposed in all of the Os–Os pairs at 4.66 Å and in none at 5.59 Å. The spins form alternating (1 0 −1) layers, 4.0 Å apart.", "This is the lowest state found from eight collinear starts. The list's distances and energies, per Os, are from rougher runs with fewer k-points, on the structure to which parallel spins first relaxed. With the two compared states relaxed and with the full k-points, this state lies 0.4 meV per Os below parallel spins. The list leaves out further states, from +23 up. In the list, the state at 0 is a metal.", "The starting structure's symmetry leaves electrons in a partly filled degenerate level, which this order's lower symmetry splits. Parallel spins weren't found with the same distortion, so the small difference between the two may hold more than a coupling of the spins.", "The list is from before parallel spins gained 214 meV per Os, so its differences hold much of that gain, and aren't couplings of the spins.", "Without a U, the gap in r²SCAN of a compound with moments on an open d shell can be several times too narrow."]}}